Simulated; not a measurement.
{"formula": "Bi2MgS4", "space_group": "C2/m", "property": "band gap under pressure", "method": {"name": "r²SCAN, from cells of slightly less and more volume with the shape and atoms relaxed, at 0 K", "program": "dft", "known_error": "In our tests of r²SCAN on nine mostly stiff crystals without moments, the gap's dE/d ln V was on average 1.0 eV from the measured one and its dE/dP 7 meV per GPa, though a soft crystal's error per GPa can be many times that."}, "notes": ["The slopes leave out spin–orbit coupling, which can change them.", "The remaining notes are on the crystal's structure and ground state.", "Without spin–orbit coupling, the gap in r²SCAN of a compound of Pb, Bi or Po can be far wider than the real one, as it is in PbTe and Bi₂Te₃.", "With spin–orbit coupling a gap in r²SCAN is usually too narrow, so it needn't be nearer the real one than the gap without."], "structure": {"cell": {"a": 12.774, "b": 3.919, "c": 15.033, "beta": 114.83}, "sites": [["Bi", "4i", 0.222, 0, 0.37], ["Bi", "4i", 0.3532, 0, 0.1367], ["Mg", "2a", 0, 0, 0], ["Mg", "2c", 0, 0, 0.5], ["S", "4i", 0.0099, 0, 0.1717], ["S", "4i", 0.1659, 0, 0.6766], ["S", "4i", 0.3441, 0, 0.9605], ["S", "4i", 0.3936, 0, 0.5476]], "relaxed_in": "r²SCAN", "starting_structure": "a calculated one from the Open Quantum Materials Database"}, "values": {"gap_slope_with_pressure_meV_per_GPa": -38.6, "gap_slope_with_log_volume_eV": 1.15, "least_direct_gap_slope_with_log_volume_eV": 1.51, "hydrostatic_bulk_modulus_GPa": 29.9}, "ground_state": {"method": "r²SCAN", "program": "dft", "energy_above_hull_meV_per_atom": 0, "band_gap_eV": 1.98, "band_gap_with_spin_orbit_eV": 1.45, "magnetic_order": "none"}, "notes_on_the_results": {"notes": ["With 2% less and more volume (steps of 0.02 in ln V), and the shape and atoms relaxed, the pressure changes by +0.66 and −0.54 GPa, which is a bulk modulus of 29.9 GPa. Each 1% of volume changes a by 0.22%, b by 0.15% and c by 0.57%, and the angles too.", "The r²SCAN gap changes by −21 meV when squeezed and by +25 meV when stretched, so dE/d ln V is 1.15 eV and dE/dP is −38.6 meV per GPa.", "The least direct gap changes by −33 meV when squeezed and by +28 meV when stretched, so its dE/d ln V is 1.51 eV and its dE/dP is −50.5 meV per GPa."]}, "run_times": {"this_property": ["r²SCAN relaxation in a fixed cell, 9 runs (14 atoms, 144 k-points): from 15 s to 36 s (both of those: 3 steps) on 16 vCPUs (AMD EPYC), summing to 3.7 min.", "r²SCAN single point with band energies, 3 runs (14 atoms, 36 k-points, bands at 42 k-points): 7 to 8 s each on 16 vCPUs (AMD EPYC), summing to 23 s.", "Together these used 65 vCPU-minutes."]}}